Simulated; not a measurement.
{"formula": "SrZnAsF", "space_group": "P4/nmm", "property": "doping limits", "method": {"name": "r²SCAN supercells of the charged native defects, at one k-point, corrected for their size, and set against HSE06's band edges", "program": "VASP 6.6.1, with our DFT code for the band edges and the permittivity, and pydefect 0.10.1 for the correction", "known_error": "Where two crystals' limits differed by 0.75 eV or more, the one with the lower value had reached the higher measured carrier density in 26 of 26 p-type pairs, mostly against three oxides, and 36 of 47 n-type ones, and in wide gaps the limits can be too hopeful by 0.7 eV or more."}, "notes": ["The limits are from vacancies of Sr, Zn, As and F; interstitial Sr, Zn, As and F; the antisites F on As, F on Sr, F on Zn, As on Sr, As on Zn, Sr on F, Sr on As, Zn on F, Zn on As and As on F. Net charges are in brackets, with any spin. With its electrons paired, each is taken at its usual charges, or, if it has none, at growing charges of both signs, up to one that is too great for it, and beyond 4 only as far as its ions' full charges lead. Unpaired electrons are tried where one of those states has a level for them. A listed state needn't be the defect's stable one anywhere in the gap, and at a high charge may include carriers that the host traps beside it. The supercell has 64 atoms, and its images lie 11.6 Å apart. There, at one mean-value k-point, away from Γ, VASP relaxed 129 defect structures with PBEsol, and then, with r²SCAN, each defect's best at each charge that it held. A relaxation stops, often at its first step in the second functional, once it is predicted to gain under 4 meV more in the first or 8 meV in the second, and that gain is counted. One that runs out of steps may have up to 50 meV left. The size correction (after Kumagai and Oba) uses a static permittivity of 13.1 to 17.0 by axis.", "A limit is the Fermi level at which the first of these native defects costs nothing, and says nothing of whether a dopant dissolves or is shallow. The growth may be as rich in F as the element is at 0 K, and isn't limited by the hot gas."], "values": {"host_band_gap_eV": 1.5, "p_type_limit_above_valence_band_eV": -0.79, "n_type_limit_below_conduction_band_eV": 0.26, "growth_for_these_limits": "the best for each doping"}, "structure": {"origin_choice": 2, "cell": {"a": 4.099, "c": 9.124}, "sites": [["Sr", "2c", 0.25, 0.25, 0.3468], ["Zn", "2a", 0.75, 0.25, 0], ["As", "2c", 0.25, 0.25, 0.8318], ["F", "2b", 0.75, 0.25, 0.5]], "relaxed_in": "r²SCAN", "starting_structure": "a calculated one from the Materials Project"}, "ground_state": {"method": "r²SCAN", "program": "our DFT code", "energy_above_hull_meV_per_atom": 0, "magnetic_order": "none"}, "notes_on_the_results": {"notes": ["Aligned by the mean electrostatic potential, HSE06's valence-band top lies 0.22 eV below r²SCAN's, and its conduction-band bottom 0.21 eV above r²SCAN's, whose gap is 1.07 eV with the supercell's settings. The chemical potentials are bounded by the crystal's competing phases, calculated in our DFT code with r²SCAN at 0 K. Any lower form of its own formula is ignored.", "p-type limit: −0.79 eV, counted from the valence-band top into the gap, and so inside the band. Only with the Fermi level there would the F vacancy (+) and Zn on As (3+) cost nothing. This is in the growth that favours p-type doping most, with chemical potentials, counted from the elements at 0 K, of −3.26 eV for Sr, −0.29 eV for Zn, −0.19 eV for As and −4.73 eV for F, in equilibrium with solid SrF₂ from the Materials Project and solid ZnAs₂ from the Materials Project.", "In that growth, with the Fermi level at the valence-band top, the formation energies, in the order in which the donors would pin it, are 0.79 eV for the F vacancy (+), 2.36 eV for Zn on As (3+), 1.75 eV for F on As (2+), 2.26 eV for Zn on As (2+, spin 1/2), 2.28 eV for interstitial Zn (2+), 3.62 eV for interstitial As (3+), 1.40 eV for the As vacancy (+), 1.54 eV for As on Zn (+), 5.13 eV for Sr on As (3+), 5.53 eV for Sr on F (3+), 3.72 eV for interstitial As (2+, spin 1/2), 1.88 eV for interstitial F (+), 2.20 eV for F on As (+, spin 1/2), 2.45 eV for Zn on As (+), 5.08 eV for interstitial Sr (2+), 5.60 eV for Sr on As (2+, spin 1/2), 2.95 eV for interstitial Zn (+, spin 1/2), 3.23 eV for As on Sr (+), 3.43 eV for interstitial As (+), 3.45 eV for Zn on F (+) and 6.33 eV for Sr on As (+). Where a defect costs more at a greater charge, by these energies it never takes that charge with the Fermi level in the gap. Around the F vacancy (+), its 4 nearest Sr (at first 2.48 Å away) move about 0.2 Å outwards, and its 4 nearest F (at first 2.90 Å away) move about 0.15 Å inwards.", "n-type limit: 0.26 eV, counted from the conduction-band bottom into the gap. With the Fermi level there, the Zn vacancy (2−) costs nothing. By HSE06's edges that is too near the edge to tell whether n-type doping is hindered. This is in the growth that favours n-type doping most, with chemical potentials, counted from the elements at 0 K, of −3.01 eV for Sr, 0.00 eV for Zn, −0.53 eV for As and −4.93 eV for F, in equilibrium with elemental Zn, solid SrZn₂As₂ from the Materials Project and solid Sr₄Zn₅₁ from the Materials Project.", "In that growth, with the Fermi level at the conduction-band bottom, the formation energies, in the order in which the acceptors would pin it, are −0.51 eV for the Zn vacancy (2−), −0.04 eV for the Sr vacancy (2−), 1.90 eV for the As vacancy (3−), 1.92 eV for F on Zn (3−), 2.11 eV for Zn on As (3−), 2.39 eV for F on Sr (3−), 2.46 eV for As on Sr (3−), 1.83 eV for the As vacancy (2−, spin 1/2), 2.01 eV for Zn on As (2−, spin 1/2), 2.09 eV for F on Zn (2−, spin 1/2), 2.71 eV for As on Sr (2−, spin 1/2), 1.46 eV for interstitial F (−), 2.07 eV for Zn on As (−, spin 1), 2.09 eV for the As vacancy (−), 4.44 eV for As on F (2−), 2.48 eV for F on Zn (−), 2.91 eV for interstitial As (−), 3.06 eV for As on Sr (−), 4.38 eV for As on F (−, spin 1/2) and 6.80 eV for Sr on As (−). Where a defect costs more at a greater charge, by these energies it never takes that charge with the Fermi level in the gap. Around the Zn vacancy (2−), its 4 nearest As (at first 2.56 Å away) move about 0.05 Å outwards, and its 4 nearest Zn (at first 2.90 Å away) move about 0.2 Å inwards.", "The As vacancy (3+), the As vacancy (2+), F on Sr (+), F on Zn (+), As on Sr (3+), As on Sr (2+), As on Zn (3+), As on Zn (2+), Sr on As (5+), Sr on As (4+), Zn on F (3+), Zn on F (2+), Zn on As (5+), Zn on As (4+) and F on Sr (−) are left out, since each doesn't hold that charge here, and takes electrons from the valence band or from distant atoms. Sr on F (+), the F vacancy (−), interstitial As (3−), interstitial As (2−), As on Sr (5−), As on Sr (4−), Sr on F (−), Sr on As (3−), Sr on As (2−) and Zn on F (−) are left out, since each doesn't hold that charge here, and gives electrons to the conduction band or to distant atoms. Whether a defect holds a charge was tested only in PBEsol or r²SCAN, so a state that is left out might be held with the Fermi level between r²SCAN's band edge and HSE06's. The p-type limit lies beyond r²SCAN's own band edge, so such a state could pin the Fermi level sooner. One of the runs for each of F on Sr (−) and F on Sr (3−) gave no usable energy, so a cheaper form may have been missed. A hole or an electron in a wide orbital that is made of a band's own states is taken to move with that band's edge from r²SCAN to HSE06. The formation energies above include that change, which is 0.45 eV for interstitial As (+). Far inside a band, a charge state that wasn't calculated can form first. So may one that the defect doesn't hold at the band's edge. Such a limit can therefore be too hopeful, by up to about 1 eV.", "The remaining notes are on the crystal's structure and ground state.", "At its size, the gap in r²SCAN is typically 20 to 40% too narrow, by our tests, and can be under half the real one."]}, "run_times": {"this_property": ["Our DFT code, r²SCAN single point (8 atoms, 64 k-points): 6 s on 4 vCPUs (AMD EPYC).", "Our DFT code, HSE06 single point (8 atoms, 147 k-points): 24 s on 16 vCPUs (AMD EPYC).", "Our DFT code, r²SCAN single point with band energies (8 atoms, 128 k-points, bands at 4 k-points): 12 s on 4 vCPUs (Intel Xeon).", "Our DFT code, r²SCAN DFPT Γ-point phonons, permittivity and Born charges with their ground state (8 atoms, 144 k-points, 1,152-point k-mesh for the density and further k-points of its own for the field's response): 74 s on 16 vCPUs (AMD EPYC).", "pydefect, finite-size charge corrections, 170 runs: 2 to 3 s each on 4 vCPUs, summing to 6.0 min.", "Its runs, timed or not, include those on the perfect crystal, and any on an element, but not those behind its hull of competing phases."]}}